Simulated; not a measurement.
{"formula": "Mn3Co", "space_group": "Cmcm", "property": "relaxed structure and formation energy", "method": {"name": "r²SCAN", "program": "dft", "known_error": "On magnetic metals in our tests, it missed measured formation enthalpies by 0.08 eV per atom and volumes by 2% on average. Its competing phases and elements may have used one too. Put on one zero, their energies agreed within 0.13 meV per atom in nine of ten, but about one magnetic run in fifty ended in another state."}, "notes": ["A learned potential took the relaxation's first steps, and DFT finished it. No distortion of lower symmetry was looked for, except any that an order of spins or orbitals brings, so the crystal may be unstable against one.", "The hull is built from a list of measured and predicted phases of these elements, in the same method. Most of those were relaxed by a learned potential and then loosely by DFT, which in a few left the potential's cell as it was.", "In our tests the cohesive energies of 22 transition metals missed by 0.4 eV per atom on average, and a compound carries its elements' errors in proportion.", "The states at the Fermi level are averaged over about 0.1 eV.", "A label such as Mn1 counts that element's sites, in the structure's order.", "The formation energy is relative to antiferromagnetic δ-Mn (lower in r²SCAN than its usual form) and ferromagnetic fcc Co (lower in r²SCAN than its usual form).", "r²SCAN puts the magnetic metals Cr, Fe and Co too low in energy beside many of their compounds, so one that has been made can seem unstable, most of all where that element is among its competing phases. In our tests, the formation energies of CoSb, Co₂P, Zr₂Co, HfCo₂, FeGe, FeSi and Cr₃Si lay about 0.1 to 0.2 eV per atom above measured ones, but those of Pt's alloys with Cr or Fe (CrPt₃, FePt, FePt₃ and Fe₃Pt) lay about as far below.", "A non-collinear magnetic order, of which none was calculated, may be lower.", "r²SCAN can give a metal moments that are too large, or that the real one lacks, and can choose the wrong order.", "r²SCAN's large moments on Mn made several metals' volumes over 5% too large in our tests."], "structure": {"cell": {"a": 5.593, "b": 8.612, "c": 4.277}, "sites": [["Mn", "4c", 0, 0.147, 0.25], ["Mn", "8g", 0.2479, 0.3882, 0.25], ["Co", "4c", 0, 0.6324, 0.25]], "relaxed_in": "r²SCAN", "before_relaxation": {"source": "a calculated one from the Materials Project", "space_group": "P6_3/mmc", "cell": {"a": 4.974, "c": 3.953}, "sites": [["Mn", "6h", 0.8376, 0.6752, 0.25], ["Co", "2c", "1/3", "2/3", 0.25]]}}, "values": {"formation_energy_eV_per_atom": -0.106, "energy_above_hull_meV_per_atom": 64, "cohesive_energy_eV_per_atom": 3.71, "band_gap_eV": 0.0, "states_at_fermi_level_per_eV_per_atom": 0.46, "unenhanced_sommerfeld_coefficient_mJ_per_K2_per_mol_of_atoms": 1.08, "density_g_per_cm3": 7.21, "volume_Å3_per_atom": 12.87, "magnetic_order": "ferrimagnetic", "kind_of_order_is_decided_in_this_method": true, "net_moment_μB_per_formula_unit": 4.47, "dimensions_of_bonding": 3, "is_polar": false, "nearest_neighbours_Å": {"Mn–Mn": 2.5, "Mn–Co": 2.52}, "neighbours": {"Mn1": "8 Mn (2 at 2.50, 4 at 2.58 and 2 at 2.64 Å) and 4 Co (2 at 2.80 and 2 at 2.86 Å) [distorted anticuboctahedron]", "Mn2": "8 Mn at 2.50 to 2.88 Å and 4 Co (1 at 2.52, 2 at 2.55 and 1 at 2.62 Å)", "Co": "12 Mn at 2.52 to 2.86 Å"}, "shortest_distances_of_other_pairs_Å": {"Co–Co": 3.13}, "lowest_mixture_of_other_formulas": [{"formula": "Mn2Co", "space_group": "I4/mmm", "share_of_atoms": 0.75, "formation_energy_eV_per_atom": -0.227, "structure_is_from": "our own calculations"}, {"formula": "Mn", "share_of_atoms": 0.25}], "energy_above_that_mixture_meV_per_atom": 64}, "notes_on_the_results": {"notes": ["The crystal's relaxation began in space group P6_3/mmc with 8 atoms in the primitive cell, and didn't keep that symmetry.", "Another structure of this formula, one built by analogy with a form of Fe₃Co, in space group P4/mmm, lies 9 meV per atom above the crystal."]}, "run_times": {"relaxation_and_ground_state": ["r²SCAN single point, 26 runs: from 3 s (8 atoms, 640 k-points, light settings) to 71 s (8 atoms, 864 k-points, spin-polarised) on 4 vCPUs, summing to 10 min.", "r²SCAN single point, 6 runs (spin-polarised, light settings): from 9 s (16 atoms, 320 k-points) to 37 s (8 atoms, 640 k-points) on 16 vCPUs, summing to 1.7 min.", "r²SCAN single point (8 atoms, 640 k-points, spin-polarised, light settings): 3 s on one H100 GPU.", "r²SCAN relaxation, 13 runs (spin-polarised): from 20 s (8 atoms, 360 k-points, 5 steps) to 5.2 min (8 atoms, 640 k-points, 17 steps) on 4 vCPUs, summing to 17 min.", "r²SCAN relaxation, 3 runs (spin-polarised): from 9 s (8 atoms, 441 k-points, 8 steps) to 82 s (16 atoms, 252 k-points, 12 steps) on 16 vCPUs, summing to 2.2 min.", "r²SCAN relaxation (8 atoms, 360 k-points, spin-polarised, 6 steps): 4 s on one H100 GPU.", "r²SCAN single point, 10 runs (8 atoms, spin-polarised, light settings): from 45 s (576 k-points) to 4.5 min (640 k-points) on 16 vCPUs, summing to 18 min.", "r²SCAN single point, 7 runs (8 atoms, 640 k-points, spin-polarised, light settings): 48 s to 1.7 min each on one H100 GPU, summing to 9.1 min.", "r²SCAN single point, 7 runs (8 atoms, spin-polarised, light settings): from 50 s to 6.3 min (both of those: 640 k-points) on 4 vCPUs, summing to 19 min.", "r²SCAN single point, with its SCF unconverged, 13 runs (8 atoms, spin-polarised, light settings): from 2.1 min (576 k-points) to 16 min (640 k-points) on 4 vCPUs, summing to 94 min.", "r²SCAN single point with band energies (8 atoms, 864 k-points, bands at 325 k-points, spin-polarised): 4 s on one H100 GPU.", "Together these used 15 vCPU-hours and 9.3 min of an H100."]}}